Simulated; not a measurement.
{"formula": "HoAu2In", "space_group": "Fm-3m", "property": "electron–phonon coupling and superconductivity", "method": {"name": "Harmonic phonons and their coupling to the electrons by linear response in r²SCAN, without spin–orbit coupling, and then the isotropic Eliashberg equations, with an assumed μ* of 0.13, the conventional value (arXiv:cond-mat/9604124), which we take at the phonons' root mean square energy", "program": "our DFT code", "known_error": "In our tests on 39 superconductors it gave 0.3 to 5.5 times the measured transition temperature, and typically 1.3 times, on 20 its λ was typically 1.5 times the value inferred from experiment, and a few metals that hardly superconduct, or don't, got transitions of up to 12 K, but no crystal in those tests has 4f moments."}, "notes": ["The mesh of phonons stands for a supercell 12 Å wide. The electrons' smearing of 0.4 eV, with which the phonons were calculated, can hide a weak charge-density wave. For the sums over the Fermi surface, the phonons and their coupling were interpolated onto a much denser mesh.", "The 4f moments of Ho, which would break the pairs and could remove any transition, are left out. Spin–orbit coupling is left out, which may matter with Au.", "Our own script gets the gap at 0 K, which is Δ and not 2Δ, from the isotropic transition by Mitrović's fit, the coherence length from that gap, and the penetration depth from λ and the plasma energy, as means over directions for a crystal without defects.", "The remaining notes are on the crystal's structure and ground state.", "Ho is calculated as trivalent, with its 4f electrons held in the core, so their moment and levels are left out. Its PAW file is pslibrary's, regenerated with an added f projector that was set by agreement with VASP.", "The ground state's values with spin–orbit coupling are our DFT code's without it, plus the changes that VASP finds in r²SCAN, since our DFT code can't add it with our PAW files that hold 4f electrons in the core."], "values": {"electron_phonon_coupling_lambda": 0.68, "lambda_by_the_element_that_moves": {"Ho": 0.13, "Au": 0.45, "In": 0.1}, "three_lowest_branches_share_of_lambda_percent": 60, "most_strongly_coupled_share_of_the_zone_that_gives_half_of_lambda_percent": 43, "superconducting_temperature_without_4f_moments_K": 1.5, "superconducting_temperature_at_other_mu_star_without_4f_moments_K": {"0.10": 2.1, "0.16": 1.0}, "superconducting_temperature_anisotropic_without_4f_moments_K": 1.6, "superconducting_temperature_by_mcmillans_formula_without_4f_moments_K": 1.7, "superconducting_temperature_by_allen_and_dynes_formula_without_4f_moments_K": 1.7, "superconducting_gap_without_4f_moments_meV": 0.23, "gap_spread_without_4f_moments_percent": 41, "london_penetration_depth_without_4f_moments_nm": 39, "coherence_length_without_4f_moments_nm": 510, "sommerfeld_coefficient_with_phonon_enhancement_mJ_per_K2_per_mol_of_formula_units": 6.0, "states_of_both_spins_at_fermi_level_per_eV_per_atom": 0.38, "plasma_energy_eV": 6.5, "root_mean_square_fermi_speed_1e6_m_per_s": 0.94, "coupling_weighted_logarithmic_mean_phonon_energy_meV": 5.9, "coupling_weighted_root_mean_square_phonon_energy_meV": 8.0, "lambda_times_mean_square_phonon_energy_meV2": 44, "phonon_energy_below_which_half_of_lambda_lies_meV": 5.4, "highest_phonon_energy_meV": 17}, "structure": {"cell": {"a": 6.913}, "sites": [["Ho", "4a", 0, 0, 0], ["Au", "8c", 0.25, 0.25, 0.25], ["In", "4b", 0.5, 0.5, 0.5]], "relaxed_in": "r²SCAN", "starting_structure": "a measured one from the Crystallography Open Database"}, "ground_state": {"method": "r²SCAN", "program": "our DFT code", "energy_above_hull_meV_per_atom": 0, "magnetic_order_without_4f_moments": "none"}, "notes_on_the_results": {"notes": ["The anisotropic transition temperature is from equations that let the gap vary over the Fermi surface, and follow the density of states away from the Fermi level. At a quarter of that temperature, the middle 90% of the states at the Fermi level have gaps of 0.18 to 0.27 meV, a spread of 41% of their mean.", "With an eighth of the points on the mesh for the Fermi surface, λ comes out 2% higher, and the transition within 0.1 K. The full mesh's density of states is within 3% of the converged one. The phonons' own mesh wasn't refined. At q = (0.5, 0.5, 0.5) in the reciprocal axes of the cell that is given, where a distortion would double the primitive cell, the phonons are merely interpolated, so an instability there could be missed."]}, "run_times": {"this_property": ["Our DFT code, r²SCAN single point (4 atoms, 5×5×5 k-mesh): 5 s on 4 vCPUs (Intel Xeon).", "Our DFT code, r²SCAN relaxation, 2 runs (4 atoms, 4 steps): 11 s (8×8×8 k-mesh) and 16 s (14×14×14 k-mesh) on 4 vCPUs (Intel Xeon).", "Our DFT code, r²SCAN DFPT electron–phonon coupling with its ground state, Boltzmann resistivity and Eliashberg equations (4 atoms, 432 k-points, 16-point q-mesh, 8,192-point fine k- and q-mesh): 12 min on 16 vCPUs (Intel Xeon).", "Together these used 3.4 vCPU-hours."]}}